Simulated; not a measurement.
{"material": "amorphous Y₀.₆B₀.₄O₀.₉₁N₀.₃₉ on GaN", "family": "amorphous insulators on GaN and silicon carbide", "design": {"channel": "GaN", "host": "Y", "guest": "B", "share": 0.4, "nitrogen": 0.3}, "what": "one periodic stack of amorphous Y₀.₆B₀.₄O₀.₉₁N₀.₃₉ and GaN(0001), with two interfaces", "formula": "Ga120Y30B20H18N142O51", "method": "Quenched from the melt with the learned potential PET-MAD, and partly relaxed in r²SCAN with the channel's inner planes held. The barriers use this stack's line-up, HSE06 edges for the channel, and dielectric-dependent PBE0 edges for the vibrating glass. The channel is two mirrored halves, whose backs are capped with hydrogen and face each other across a gap.", "check_against_measurements": {"summary": "Barriers for holes were compared with 18 photoemission values from three groups, mostly of simple oxides on GaN. A change of insulator within one group's values was 0.63 eV off, against 1.03 eV for predicting no change, but among the metal oxides alone it was hardly better than predicting no change. Barriers for electrons failed the same check (1.6 eV off, no better than no change), and oxynitrides, the interface's own dipole and the other properties are unchecked.", "properties": {"barrier for holes": {"bar": "missed, with an error in a change of 0.63 eV, where 0.5 was allowed and predicting no change gives 1.03", "least_change_taken_as_resolved": "0.65 eV"}}, "failed": {"barrier for electrons": "an error in a change of 1.63 eV, against a bar of 0.50 and 1.60 for predicting no change"}}, "known_limit": "Against 12 measured cases on GaN and SiC, ten of this method's conduction edges were within about 0.8 eV, as often high as low. MgO's was about 3 eV too low, and that of an oxide of Al and Ti 1.5 eV too high. So a change in the barrier for electrons between insulators was no better than predicting none.", "caveats": ["By our own rule, a cell is partly crystallised if its cations' strongest Bragg peak is over half a perfect crystal's. Glassy ones have 0.15 to 0.4 of it, and some lie between.", "The hybrid's gaps of these glasses can miss those of real films by about 2 eV either way. Silica's is 9.9 eV against a measured 8.9 (Afanas'ev and Stesmans, 2000), and MgO's barriers on GaN are 2.3 eV for holes and 0.1 for electrons, against a measured 1.2 and 2.8 (Supardan and colleagues, 2019)."], "quench_ps": 13.8, "partly_crystallised": false, "strongest_bragg_peak_of_the_cations": 0.197, "barriers_ev": {"electrons": 1.328, "holes": 0.386}, "r2scan_gap_at_one_k_point_ev": 1.538, "largest_force_left_ev_angstrom": 0.607, "structure_from_learned_potential": {"lattice_angstrom": [[9.567, 5.524, 0.0], [-9.567, 5.524, 0.0], [0.0, 0.0, 46.462]], "sites_fractional": [["Ga", 0.0021, 0.5022, 0.5966], ["Ga", 0.1552, 0.8172, 0.6082], ["Ga", 0.0013, 0.0042, 0.6052], ["Ga", 0.1619, 0.3402, 0.6057], ["Ga", 0.335, 0.6644, 0.5955], ["Ga", 0.3254, 0.1613, 0.605], ["Ga", 0.5012, 0.4976, 0.6036], ["Ga", 0.6665, 0.8341, 0.6058], ["Ga", 0.4952, 0.9981, 0.6043], ["Ga", 0.6639, 0.3299, 0.6051], ["Ga", 0.8287, 0.6789, 0.6045], ["Ga", 0.8367, 0.1698, 0.6061], ["N", 0.1695, 0.6666, 0.588], ["N", 0.3237, 0.9916, 0.5919], ["N", 0.1654, 0.1736, 0.5911], ["N", 0.3341, 0.4974, 0.5893], ["N", 0.5005, 0.8337, 0.5896], ["N", 0.4969, 0.3282, 0.5906], ["N", 0.6608, 0.6682, 0.5896], ["N", 0.8311, 0.999, 0.591], ["N", 0.6662, 0.1651, 0.5909], ["N", 0.8332, 0.5055, 0.5923], ["N", 0.0, 0.8354, 0.5906], ["N", 0.998, 0.335, 0.588], ["Ga", 0.1669, 0.6687, 0.5459], ["Ga", 0.3316, 0.9986, 0.5492], ["Ga", 0.1664, 0.1673, 0.5488], ["Ga", 0.3331, 0.4972, 0.5471], ["Ga", 0.5029, 0.8357, 0.5471], ["Ga", 0.4991, 0.3318, 0.5484], ["Ga", 0.6658, 0.6675, 0.5479], ["Ga", 0.8334, 1.0, 0.5489], ["Ga", 0.6675, 0.1666, 0.5487], ["Ga", 0.8311, 0.5006, 0.5479], ["Ga", 0.0006, 0.8342, 0.5488], ["Ga", 0.9997, 0.3314, 0.5468], ["N", 0.0, 0.5, 0.5342], ["N", 0.1667, 0.8333, 0.5342], ["N", 0.0, 0.0, 0.5342], ["N", 0.1667, 0.3333, 0.5342], ["N", 0.3333, 0.6667, 0.5342], ["N", 0.3333, 0.1667, 0.5342], ["N", 0.5, 0.5, 0.5342], ["N", 0.6667, 0.8333, 0.5342], ["N", 0.5, 0.0, 0.5342], ["N", 0.6667, 0.3333, 0.5342], ["N", 0.8333, 0.6667, 0.5342], ["N", 0.8333, 0.1667, 0.5342], ["Ga", 0.0, 0.5, 0.4921], ["Ga", 0.1667, 0.8333, 0.4921], ["Ga", 0.0, 0.0, 0.4921], ["Ga", 0.1667, 0.3333, 0.4921], ["Ga", 0.3333, 0.6667, 0.4921], ["Ga", 0.3333, 0.1667, 0.4921], ["Ga", 0.5, 0.5, 0.4921], ["Ga", 0.6667, 0.8333, 0.4921], ["Ga", 0.5, 0.0, 0.4921], ["Ga", 0.6667, 0.3333, 0.4921], ["Ga", 0.8333, 0.6667, 0.4921], ["Ga", 0.8333, 0.1667, 0.4921], ["N", 0.1667, 0.6667, 0.4783], ["N", 0.3333, 1.0, 0.4783], ["N", 0.1667, 0.1667, 0.4783], ["N", 0.3333, 0.5, 0.4783], ["N", 0.5, 0.8333, 0.4783], ["N", 0.5, 0.3333, 0.4783], ["N", 0.6667, 0.6667, 0.4783], ["N", 0.8333, 1.0, 0.4783], ["N", 0.6667, 0.1667, 0.4783], ["N", 0.8333, 0.5, 0.4783], ["N", 0.0, 0.8333, 0.4783], ["N", 1.0, 0.3333, 0.4783], ["Ga", 0.1667, 0.6667, 0.4362], ["Ga", 0.3333, 1.0, 0.4362], ["Ga", 0.1667, 0.1667, 0.4362], ["Ga", 0.3333, 0.5, 0.4362], ["Ga", 0.5, 0.8333, 0.4362], ["Ga", 0.5, 0.3333, 0.4362], ["Ga", 0.6667, 0.6667, 0.4362], ["Ga", 0.8333, 1.0, 0.4362], ["Ga", 0.6667, 0.1667, 0.4362], ["Ga", 0.8333, 0.5, 0.4362], ["Ga", 0.0, 0.8333, 0.4362], ["Ga", 1.0, 0.3333, 0.4362], ["N", 0.0, 0.5, 0.4224], ["N", 0.1667, 0.8333, 0.4224], ["N", 0.0, 0.0, 0.4224], ["N", 0.1667, 0.3333, 0.4224], ["N", 0.3333, 0.6667, 0.4224], ["N", 0.3333, 0.1667, 0.4224], ["N", 0.5, 0.5, 0.4224], ["N", 0.6667, 0.8333, 0.4224], ["N", 0.5, 0.0, 0.4224], ["N", 0.6667, 0.3333, 0.4224], ["N", 0.8333, 0.6667, 0.4224], ["N", 0.8333, 0.1667, 0.4224], ["Ga", 0.0, 0.5, 0.3803], ["Ga", 0.1667, 0.8333, 0.3803], ["Ga", 0.0, 0.0, 0.3803], ["Ga", 0.1667, 0.3333, 0.3803], ["Ga", 0.3333, 0.6667, 0.3803], ["Ga", 0.3333, 0.1667, 0.3803], ["Ga", 0.5, 0.5, 0.3803], ["Ga", 0.6667, 0.8333, 0.3803], ["Ga", 0.5, 0.0, 0.3803], ["Ga", 0.6667, 0.3333, 0.3803], ["Ga", 0.8333, 0.6667, 0.3803], ["Ga", 0.8333, 0.1667, 0.3803], ["N", 0.1667, 0.6667, 0.3665], ["N", 0.3333, 1.0, 0.3665], ["N", 0.1667, 0.1667, 0.3665], ["N", 0.3333, 0.5, 0.3665], ["N", 0.5, 0.8333, 0.3665], ["N", 0.5, 0.3333, 0.3665], ["N", 0.6667, 0.6667, 0.3665], ["N", 0.8333, 1.0, 0.3665], ["N", 0.6667, 0.1667, 0.3665], ["N", 0.8333, 0.5, 0.3665], ["N", 0.0, 0.8333, 0.3665], ["N", 1.0, 0.3333, 0.3665], ["H", 0.3333, 1.0, 0.3446], ["H", 0.1667, 0.1667, 0.3446], ["H", 0.3333, 0.5, 0.3446], ["H", 0.5, 0.8333, 0.3446], ["H", 0.6667, 0.6667, 0.3446], ["H", 0.6667, 0.1667, 0.3446], ["H", 0.8333, 0.5, 0.3446], ["H", 0.0, 0.8333, 0.3446], ["H", 1.0, 0.3333, 0.3446], ["Ga", 0.0014, 0.4988, 0.9993], ["Ga", 0.1741, 0.8279, 0.9982], ["Ga", 0.9892, 0.9841, 0.9977], ["Ga", 0.1654, 0.3206, 0.9955], ["Ga", 0.3543, 0.6672, 0.0005], ["Ga", 0.3257, 0.1602, 0.0017], ["Ga", 0.4997, 0.5002, 0.0056], ["Ga", 0.6444, 0.8209, 0.9989], ["Ga", 0.5008, 0.0046, 0.9995], ["Ga", 0.6661, 0.3284, 0.9998], ["Ga", 0.8266, 0.658, 0.0015], ["Ga", 0.8339, 0.1631, 0.9971], ["N", 0.1764, 0.662, 0.0124], ["N", 0.3318, 0.9977, 0.0139], ["N", 0.1552, 0.1539, 0.0135], ["N", 0.3281, 0.4898, 0.0138], ["N", 0.498, 0.8418, 0.0165], ["N", 0.4979, 0.3303, 0.0138], ["N", 0.665, 0.6668, 0.0154], ["N", 0.8227, 0.9894, 0.0114], ["N", 0.67, 0.1665, 0.0131], ["N", 0.8318, 0.4944, 0.0149], ["N", 0.001, 0.8234, 0.0122], ["N", 0.003, 0.3293, 0.0115], ["Ga", 0.168, 0.6663, 0.055], ["Ga", 0.3332, 0.9988, 0.0558], ["Ga", 0.1643, 0.1653, 0.0553], ["Ga", 0.3305, 0.4982, 0.0563], ["Ga", 0.5001, 0.8349, 0.057], ["Ga", 0.5003, 0.3321, 0.0565], ["Ga", 0.6677, 0.6683, 0.0571], ["Ga", 0.8318, 0.9989, 0.0544], ["Ga", 0.6677, 0.1663, 0.0554], ["Ga", 0.8335, 0.4991, 0.0562], ["Ga", 0.0012, 0.8329, 0.0551], ["Ga", 0.0007, 0.3326, 0.0543], ["N", 0.0, 0.5, 0.0697], ["N", 0.1667, 0.8333, 0.0697], ["N", 0.0, 0.0, 0.0697], ["N", 0.1667, 0.3333, 0.0697], ["N", 0.3333, 0.6667, 0.0697], ["N", 0.3333, 0.1667, 0.0697], ["N", 0.5, 0.5, 0.0697], ["N", 0.6667, 0.8333, 0.0697], ["N", 0.5, 0.0, 0.0697], ["N", 0.6667, 0.3333, 0.0697], ["N", 0.8333, 0.6667, 0.0697], ["N", 0.8333, 0.1667, 0.0697], ["Ga", 0.0, 0.5, 0.1118], ["Ga", 0.1667, 0.8333, 0.1118], ["Ga", 0.0, 0.0, 0.1118], ["Ga", 0.1667, 0.3333, 0.1118], ["Ga", 0.3333, 0.6667, 0.1118], ["Ga", 0.3333, 0.1667, 0.1118], ["Ga", 0.5, 0.5, 0.1118], ["Ga", 0.6667, 0.8333, 0.1118], ["Ga", 0.5, 0.0, 0.1118], ["Ga", 0.6667, 0.3333, 0.1118], ["Ga", 0.8333, 0.6667, 0.1118], ["Ga", 0.8333, 0.1667, 0.1118], ["N", 0.1667, 0.6667, 0.1256], ["N", 0.3333, 1.0, 0.1256], ["N", 0.1667, 0.1667, 0.1256], ["N", 0.3333, 0.5, 0.1256], ["N", 0.5, 0.8333, 0.1256], ["N", 0.5, 0.3333, 0.1256], ["N", 0.6667, 0.6667, 0.1256], ["N", 0.8333, 1.0, 0.1256], ["N", 0.6667, 0.1667, 0.1256], ["N", 0.8333, 0.5, 0.1256], ["N", 0.0, 0.8333, 0.1256], ["N", 1.0, 0.3333, 0.1256], ["Ga", 0.1667, 0.6667, 0.1677], ["Ga", 0.3333, 1.0, 0.1677], ["Ga", 0.1667, 0.1667, 0.1677], ["Ga", 0.3333, 0.5, 0.1677], ["Ga", 0.5, 0.8333, 0.1677], ["Ga", 0.5, 0.3333, 0.1677], ["Ga", 0.6667, 0.6667, 0.1677], ["Ga", 0.8333, 1.0, 0.1677], ["Ga", 0.6667, 0.1667, 0.1677], ["Ga", 0.8333, 0.5, 0.1677], ["Ga", 0.0, 0.8333, 0.1677], ["Ga", 1.0, 0.3333, 0.1677], ["N", 0.0, 0.5, 0.1815], ["N", 0.1667, 0.8333, 0.1815], ["N", 0.0, 0.0, 0.1815], ["N", 0.1667, 0.3333, 0.1815], ["N", 0.3333, 0.6667, 0.1815], ["N", 0.3333, 0.1667, 0.1815], ["N", 0.5, 0.5, 0.1815], ["N", 0.6667, 0.8333, 0.1815], ["N", 0.5, 0.0, 0.1815], ["N", 0.6667, 0.3333, 0.1815], ["N", 0.8333, 0.6667, 0.1815], ["N", 0.8333, 0.1667, 0.1815], ["Ga", 0.0, 0.5, 0.2236], ["Ga", 0.1667, 0.8333, 0.2236], ["Ga", 0.0, 0.0, 0.2236], ["Ga", 0.1667, 0.3333, 0.2236], ["Ga", 0.3333, 0.6667, 0.2236], ["Ga", 0.3333, 0.1667, 0.2236], ["Ga", 0.5, 0.5, 0.2236], ["Ga", 0.6667, 0.8333, 0.2236], ["Ga", 0.5, 0.0, 0.2236], ["Ga", 0.6667, 0.3333, 0.2236], ["Ga", 0.8333, 0.6667, 0.2236], ["Ga", 0.8333, 0.1667, 0.2236], ["N", 0.1667, 0.6667, 0.2374], ["N", 0.3333, 1.0, 0.2374], ["N", 0.1667, 0.1667, 0.2374], ["N", 0.3333, 0.5, 0.2374], ["N", 0.5, 0.8333, 0.2374], ["N", 0.5, 0.3333, 0.2374], ["N", 0.6667, 0.6667, 0.2374], ["N", 0.8333, 1.0, 0.2374], ["N", 0.6667, 0.1667, 0.2374], ["N", 0.8333, 0.5, 0.2374], ["N", 0.0, 0.8333, 0.2374], ["N", 1.0, 0.3333, 0.2374], ["H", 0.3333, 1.0, 0.2593], ["H", 0.1667, 0.1667, 0.2593], ["H", 0.3333, 0.5, 0.2593], ["H", 0.5, 0.8333, 0.2593], ["H", 0.6667, 0.6667, 0.2593], ["H", 0.6667, 0.1667, 0.2593], ["H", 0.8333, 0.5, 0.2593], ["H", 0.0, 0.8333, 0.2593], ["H", 1.0, 0.3333, 0.2593], ["N", 0.1034, 0.7342, 0.6457], ["Y", 0.6179, 0.6467, 0.6757], ["N", 0.7531, 0.687, 0.7672], ["O", 0.322, 0.256, 0.9178], ["O", 0.4385, 0.3016, 0.6969], ["O", 0.9806, 0.5606, 0.9045], ["N", 0.5886, 0.7354, 0.7327], ["O", 0.981, 0.4308, 0.6678], ["Y", 0.3151, 0.3516, 0.6684], ["O", 0.335, 0.3096, 0.8051], ["N", 0.7092, 0.0693, 0.7015], ["O", 0.9511, 0.9418, 0.9589], ["O", 0.1563, 0.5785, 0.8184], ["B", 0.2788, 0.2392, 0.9464], ["Y", 0.9865, 0.1187, 0.7553], ["Y", 0.9424, 0.0859, 0.93], ["O", 0.5846, 0.3346, 0.7706], ["Y", 0.8685, 0.0277, 0.6726], ["B", 0.3018, 0.2823, 0.776], ["O", 0.76, 0.0384, 0.7653], ["O", 0.3622, 0.4318, 0.8661], ["Y", 0.8616, 0.3548, 0.9294], ["O", 0.3132, 0.05, 0.8825], ["O", 0.8891, 0.427, 0.7535], ["Y", 0.5535, 0.9244, 0.7349], ["Y", 0.1798, 0.3829, 0.8213], ["B", 0.1776, 0.6491, 0.7926], ["O", 0.328, 0.1648, 0.962], ["O", 0.7866, 0.6723, 0.6434], ["N", 0.6574, 0.341, 0.9575], ["O", 0.503, 0.8255, 0.8157], ["B", 0.3409, 0.9446, 0.8794], ["B", 0.4154, 0.7086, 0.7984], ["Y", 0.3757, 0.9458, 0.8056], ["O", 0.1866, 0.9578, 0.7977], ["B", 0.075, 0.3369, 0.7124], ["O", 0.1233, 0.7696, 0.7083], ["N", 0.1387, 0.4686, 0.7185], ["Y", 0.4215, 0.196, 0.737], ["O", 0.3447, 0.7808, 0.7122], ["B", 0.9972, 0.2651, 0.8786], ["N", 0.3147, 0.721, 0.7797], ["Y", 0.7088, 0.2354, 0.7727], ["O", 0.5231, 0.5433, 0.9049], ["B", 0.7219, 0.4859, 0.8394], ["O", 0.4967, 0.0475, 0.7642], ["O", 0.0277, 0.305, 0.9073], ["Y", 0.4782, 0.1529, 0.9271], ["B", 0.7682, 0.0101, 0.8799], ["O", 0.3405, 0.6557, 0.9047], ["Y", 0.3449, 0.2148, 0.8505], ["O", 0.4268, 0.9399, 0.9015], ["Y", 0.1275, 0.9238, 0.671], ["Y", 0.6676, 0.2248, 0.8539], ["O", 0.0131, 0.0007, 0.6444], ["Y", 0.815, 0.7678, 0.8659], ["O", 0.5831, 0.387, 0.8425], ["O", 0.1233, 0.1653, 0.8435], ["O", 0.4967, 0.0137, 0.9597], ["N", 0.8988, 0.2017, 0.6439], ["B", 0.9839, 0.0706, 0.8482], ["Y", 0.2773, 0.4353, 0.9139], ["O", 0.0245, 0.2032, 0.7081], ["O", 0.0631, 0.2797, 0.7845], ["Y", 0.987, 0.7045, 0.9367], ["B", 0.7109, 0.1858, 0.7058], ["O", 0.194, 0.8142, 0.9582], ["B", 0.4901, 0.5416, 0.876], ["O", 0.3062, 0.8457, 0.8576], ["O", 0.4646, 0.1193, 0.8327], ["N", 0.1571, 0.4001, 0.6444], ["O", 0.4228, 0.5904, 0.7972], ["Y", 0.3765, 0.8048, 0.9408], ["B", 0.15, 0.0129, 0.7755], ["N", 0.7668, 0.616, 0.9612], ["O", 0.8601, 0.7555, 0.9088], ["Y", 0.4834, 0.8016, 0.8717], ["O", 0.9346, 0.8891, 0.699], ["B", 0.9719, 0.5352, 0.7671], ["N", 0.1963, 0.3003, 0.9558], ["N", 0.6494, 0.8488, 0.649], ["N", 0.896, 0.9467, 0.8316], ["O", 0.6742, 0.34, 0.6446], ["Y", 0.5625, 0.4896, 0.7941], ["B", 0.0074, 0.3387, 0.6515], ["Y", 0.8655, 0.5399, 0.658], ["O", 0.0391, 0.3657, 0.8583], ["O", 0.3737, 0.3923, 0.7567], ["N", 0.7638, 0.5515, 0.7018], ["O", 0.3153, 0.1509, 0.6454], ["B", 0.7155, 0.4201, 0.7087], ["O", 0.3905, 0.5587, 0.6902], ["B", 0.708, 0.478, 0.9578], ["O", 0.6738, 0.0134, 0.8597], ["Y", 0.7347, 0.9916, 0.8124], ["Y", 0.3518, 0.57, 0.7395], ["N", 0.0541, 0.6554, 0.7802], ["Y", 0.0486, 0.6, 0.8606], ["Y", 0.9498, 0.7842, 0.8051], ["O", 0.7483, 0.6065, 0.825], ["O", 0.8228, 0.4572, 0.8475], ["N", 0.5012, 0.7136, 0.9666], ["Y", 0.9307, 0.7476, 0.7298], ["O", 0.5706, 0.6594, 0.8599], ["N", 0.2217, 0.1475, 0.7629], ["Y", 0.2043, 0.6022, 0.6772], ["O", 0.49, 0.4933, 0.643], ["O", 0.9964, 0.7539, 0.8488], ["B", 0.6725, 0.7162, 0.7507], ["O", 0.6722, 0.2423, 0.9011], ["Y", 0.4935, 0.165, 0.6694], ["B", 0.2724, 0.856, 0.7096], ["O", 0.7509, 0.1915, 0.8139], ["N", 0.6725, 0.2818, 0.712], ["O", 0.8508, 0.1764, 0.957], ["N", 0.3355, 0.002, 0.7036], ["N", 0.5017, 0.9797, 0.6451], ["O", 0.0156, 0.9257, 0.764], ["N", 0.9228, 0.1109, 0.8736], ["B", 0.5731, 0.9148, 0.6495], ["O", 0.978, 0.5173, 0.9611], ["Y", 0.6715, 0.7247, 0.9324], ["N", 0.7216, 0.9108, 0.902]]}, "structure_after_r2scan": {"lattice_angstrom": [[9.567, 5.524, 0.0], [-9.567, 5.524, 0.0], [0.0, 0.0, 46.462]], "sites_fractional": [["Ga", 0.0041, 0.5027, 0.5968], ["Ga", 0.1571, 0.8209, 0.6083], ["Ga", 0.0042, 0.0057, 0.6052], ["Ga", 0.1647, 0.3429, 0.6051], ["Ga", 0.3345, 0.6641, 0.5971], ["Ga", 0.3293, 0.1653, 0.6054], ["Ga", 0.5012, 0.4993, 0.6038], ["Ga", 0.6683, 0.8372, 0.6061], ["Ga", 0.498, 0.002, 0.6049], ["Ga", 0.6683, 0.3348, 0.6047], ["Ga", 0.8291, 0.6817, 0.6044], ["Ga", 0.8396, 0.1727, 0.6065], ["N", 0.1705, 0.6687, 0.5883], ["N", 0.3269, 0.9953, 0.5921], ["N", 0.1682, 0.1752, 0.5911], ["N", 0.3358, 0.4994, 0.5887], ["N", 0.5008, 0.8352, 0.5904], ["N", 0.4998, 0.3312, 0.5906], ["N", 0.6612, 0.6706, 0.5897], ["N", 0.8338, 0.0016, 0.5913], ["N", 0.6688, 0.1681, 0.591], ["N", 0.8366, 0.5095, 0.5918], ["N", 0.0014, 0.8374, 0.5905], ["N", 0.9991, 0.3354, 0.5877], ["Ga", 0.1675, 0.669, 0.5463], ["Ga", 0.332, 0.9992, 0.5495], ["Ga", 0.1669, 0.1676, 0.5489], ["Ga", 0.3334, 0.498, 0.5471], ["Ga", 0.5025, 0.8356, 0.5478], ["Ga", 0.4993, 0.3322, 0.5486], ["Ga", 0.6657, 0.6677, 0.5481], ["Ga", 0.8338, 0.0003, 0.5491], ["Ga", 0.6678, 0.167, 0.5489], ["Ga", 0.8318, 0.5013, 0.5481], ["Ga", 0.0008, 0.8344, 0.5488], ["Ga", 0.9997, 0.3315, 0.5468], ["N", 0.0, 0.5, 0.5342], ["N", 0.1667, 0.8333, 0.5342], ["N", 0.0, 0.0, 0.5342], ["N", 0.1667, 0.3333, 0.5342], ["N", 0.3333, 0.6667, 0.5342], ["N", 0.3333, 0.1667, 0.5342], ["N", 0.5, 0.5, 0.5342], ["N", 0.6667, 0.8333, 0.5342], ["N", 0.5, 0.0, 0.5342], ["N", 0.6667, 0.3333, 0.5342], ["N", 0.8333, 0.6667, 0.5342], ["N", 0.8333, 0.1667, 0.5342], ["Ga", 0.0, 0.5, 0.4921], ["Ga", 0.1667, 0.8333, 0.4921], ["Ga", 0.0, 0.0, 0.4921], ["Ga", 0.1667, 0.3333, 0.4921], ["Ga", 0.3333, 0.6667, 0.4921], ["Ga", 0.3333, 0.1667, 0.4921], ["Ga", 0.5, 0.5, 0.4921], ["Ga", 0.6667, 0.8333, 0.4921], ["Ga", 0.5, 0.0, 0.4921], ["Ga", 0.6667, 0.3333, 0.4921], ["Ga", 0.8333, 0.6667, 0.4921], ["Ga", 0.8333, 0.1667, 0.4921], ["N", 0.1667, 0.6667, 0.4783], ["N", 0.3333, 1.0, 0.4783], ["N", 0.1667, 0.1667, 0.4783], ["N", 0.3333, 0.5, 0.4783], ["N", 0.5, 0.8333, 0.4783], ["N", 0.5, 0.3333, 0.4783], ["N", 0.6667, 0.6667, 0.4783], ["N", 0.8333, 1.0, 0.4783], ["N", 0.6667, 0.1667, 0.4783], ["N", 0.8333, 0.5, 0.4783], ["N", 0.0, 0.8333, 0.4783], ["N", 1.0, 0.3333, 0.4783], ["Ga", 0.1667, 0.6667, 0.4362], ["Ga", 0.3333, 1.0, 0.4362], ["Ga", 0.1667, 0.1667, 0.4362], ["Ga", 0.3333, 0.5, 0.4362], ["Ga", 0.5, 0.8333, 0.4362], ["Ga", 0.5, 0.3333, 0.4362], ["Ga", 0.6667, 0.6667, 0.4362], ["Ga", 0.8333, 1.0, 0.4362], ["Ga", 0.6667, 0.1667, 0.4362], ["Ga", 0.8333, 0.5, 0.4362], ["Ga", 0.0, 0.8333, 0.4362], ["Ga", 1.0, 0.3333, 0.4362], ["N", 0.0, 0.5, 0.4224], ["N", 0.1667, 0.8333, 0.4224], ["N", 0.0, 0.0, 0.4224], ["N", 0.1667, 0.3333, 0.4224], ["N", 0.3333, 0.6667, 0.4224], ["N", 0.3333, 0.1667, 0.4224], ["N", 0.5, 0.5, 0.4224], ["N", 0.6667, 0.8333, 0.4224], ["N", 0.5, 0.0, 0.4224], ["N", 0.6667, 0.3333, 0.4224], ["N", 0.8333, 0.6667, 0.4224], ["N", 0.8333, 0.1667, 0.4224], ["Ga", 0.0, 0.5, 0.3803], ["Ga", 0.1667, 0.8333, 0.3803], ["Ga", 0.0, 0.0, 0.3803], ["Ga", 0.1667, 0.3333, 0.3803], ["Ga", 0.3333, 0.6667, 0.3803], ["Ga", 0.3333, 0.1667, 0.3803], ["Ga", 0.5, 0.5, 0.3803], ["Ga", 0.6667, 0.8333, 0.3803], ["Ga", 0.5, 0.0, 0.3803], ["Ga", 0.6667, 0.3333, 0.3803], ["Ga", 0.8333, 0.6667, 0.3803], ["Ga", 0.8333, 0.1667, 0.3803], ["N", 0.1667, 0.6667, 0.3665], ["N", 0.3333, 1.0, 0.3665], ["N", 0.1667, 0.1667, 0.3665], ["N", 0.3333, 0.5, 0.3665], ["N", 0.5, 0.8333, 0.3665], ["N", 0.5, 0.3333, 0.3665], ["N", 0.6667, 0.6667, 0.3665], ["N", 0.8333, 1.0, 0.3665], ["N", 0.6667, 0.1667, 0.3665], ["N", 0.8333, 0.5, 0.3665], ["N", 0.0, 0.8333, 0.3665], ["N", 1.0, 0.3333, 0.3665], ["H", 0.3333, 1.0, 0.3446], ["H", 0.1667, 0.1667, 0.3446], ["H", 0.3333, 0.5, 0.3446], ["H", 0.5, 0.8333, 0.3446], ["H", 0.6667, 0.6667, 0.3446], ["H", 0.6667, 0.1667, 0.3446], ["H", 0.8333, 0.5, 0.3446], ["H", 0.0, 0.8333, 0.3446], ["H", 1.0, 0.3333, 0.3446], ["Ga", 0.0019, 0.5015, 0.9996], ["Ga", 0.1745, 0.8299, 0.9981], ["Ga", 0.9918, 0.9876, 0.9985], ["Ga", 0.1705, 0.3267, 0.9961], ["Ga", 0.3549, 0.67, 0.0001], ["Ga", 0.3268, 0.1621, 0.002], ["Ga", 0.4987, 0.5004, 0.0056], ["Ga", 0.6438, 0.8222, 0.999], ["Ga", 0.5013, 0.0063, 0.999], ["Ga", 0.6665, 0.3302, 0.0001], ["Ga", 0.8265, 0.6599, 0.0013], ["Ga", 0.8356, 0.1645, 0.9975], ["N", 0.1769, 0.6644, 0.0125], ["N", 0.3324, 0.9991, 0.0139], ["N", 0.1572, 0.1573, 0.0138], ["N", 0.3305, 0.4947, 0.0145], ["N", 0.4983, 0.844, 0.0165], ["N", 0.4985, 0.3317, 0.014], ["N", 0.6646, 0.6679, 0.0152], ["N", 0.8234, 0.9906, 0.0117], ["N", 0.6709, 0.1679, 0.013], ["N", 0.8317, 0.4966, 0.015], ["N", 0.0012, 0.8244, 0.0124], ["N", 0.0046, 0.3321, 0.0117], ["Ga", 0.1684, 0.6666, 0.0549], ["Ga", 0.3333, 0.9988, 0.0557], ["Ga", 0.1644, 0.1657, 0.0554], ["Ga", 0.3307, 0.4988, 0.0564], ["Ga", 0.5, 0.8353, 0.0569], ["Ga", 0.5003, 0.3324, 0.0565], ["Ga", 0.6677, 0.6685, 0.0569], ["Ga", 0.8315, 0.9989, 0.0545], ["Ga", 0.6676, 0.1662, 0.0552], ["Ga", 0.8334, 0.4994, 0.0561], ["Ga", 0.0011, 0.8328, 0.0551], ["Ga", 0.0009, 0.333, 0.0543], ["N", 0.0, 0.5, 0.0697], ["N", 0.1667, 0.8333, 0.0697], ["N", 0.0, 0.0, 0.0697], ["N", 0.1667, 0.3333, 0.0697], ["N", 0.3333, 0.6667, 0.0697], ["N", 0.3333, 0.1667, 0.0697], ["N", 0.5, 0.5, 0.0697], ["N", 0.6667, 0.8333, 0.0697], ["N", 0.5, 0.0, 0.0697], ["N", 0.6667, 0.3333, 0.0697], ["N", 0.8333, 0.6667, 0.0697], ["N", 0.8333, 0.1667, 0.0697], ["Ga", 0.0, 0.5, 0.1118], ["Ga", 0.1667, 0.8333, 0.1118], ["Ga", 0.0, 0.0, 0.1118], ["Ga", 0.1667, 0.3333, 0.1118], ["Ga", 0.3333, 0.6667, 0.1118], ["Ga", 0.3333, 0.1667, 0.1118], ["Ga", 0.5, 0.5, 0.1118], ["Ga", 0.6667, 0.8333, 0.1118], ["Ga", 0.5, 0.0, 0.1118], ["Ga", 0.6667, 0.3333, 0.1118], ["Ga", 0.8333, 0.6667, 0.1118], ["Ga", 0.8333, 0.1667, 0.1118], ["N", 0.1667, 0.6667, 0.1256], ["N", 0.3333, 1.0, 0.1256], ["N", 0.1667, 0.1667, 0.1256], ["N", 0.3333, 0.5, 0.1256], ["N", 0.5, 0.8333, 0.1256], ["N", 0.5, 0.3333, 0.1256], ["N", 0.6667, 0.6667, 0.1256], ["N", 0.8333, 1.0, 0.1256], ["N", 0.6667, 0.1667, 0.1256], ["N", 0.8333, 0.5, 0.1256], ["N", 0.0, 0.8333, 0.1256], ["N", 1.0, 0.3333, 0.1256], ["Ga", 0.1667, 0.6667, 0.1677], ["Ga", 0.3333, 1.0, 0.1677], ["Ga", 0.1667, 0.1667, 0.1677], ["Ga", 0.3333, 0.5, 0.1677], ["Ga", 0.5, 0.8333, 0.1677], ["Ga", 0.5, 0.3333, 0.1677], ["Ga", 0.6667, 0.6667, 0.1677], ["Ga", 0.8333, 1.0, 0.1677], ["Ga", 0.6667, 0.1667, 0.1677], ["Ga", 0.8333, 0.5, 0.1677], ["Ga", 0.0, 0.8333, 0.1677], ["Ga", 1.0, 0.3333, 0.1677], ["N", 0.0, 0.5, 0.1815], ["N", 0.1667, 0.8333, 0.1815], ["N", 0.0, 0.0, 0.1815], ["N", 0.1667, 0.3333, 0.1815], ["N", 0.3333, 0.6667, 0.1815], ["N", 0.3333, 0.1667, 0.1815], ["N", 0.5, 0.5, 0.1815], ["N", 0.6667, 0.8333, 0.1815], ["N", 0.5, 0.0, 0.1815], ["N", 0.6667, 0.3333, 0.1815], ["N", 0.8333, 0.6667, 0.1815], ["N", 0.8333, 0.1667, 0.1815], ["Ga", 0.0, 0.5, 0.2236], ["Ga", 0.1667, 0.8333, 0.2236], ["Ga", 0.0, 0.0, 0.2236], ["Ga", 0.1667, 0.3333, 0.2236], ["Ga", 0.3333, 0.6667, 0.2236], ["Ga", 0.3333, 0.1667, 0.2236], ["Ga", 0.5, 0.5, 0.2236], ["Ga", 0.6667, 0.8333, 0.2236], ["Ga", 0.5, 0.0, 0.2236], ["Ga", 0.6667, 0.3333, 0.2236], ["Ga", 0.8333, 0.6667, 0.2236], ["Ga", 0.8333, 0.1667, 0.2236], ["N", 0.1667, 0.6667, 0.2374], ["N", 0.3333, 1.0, 0.2374], ["N", 0.1667, 0.1667, 0.2374], ["N", 0.3333, 0.5, 0.2374], ["N", 0.5, 0.8333, 0.2374], ["N", 0.5, 0.3333, 0.2374], ["N", 0.6667, 0.6667, 0.2374], ["N", 0.8333, 1.0, 0.2374], ["N", 0.6667, 0.1667, 0.2374], ["N", 0.8333, 0.5, 0.2374], ["N", 0.0, 0.8333, 0.2374], ["N", 1.0, 0.3333, 0.2374], ["H", 0.3333, 1.0, 0.2593], ["H", 0.1667, 0.1667, 0.2593], ["H", 0.3333, 0.5, 0.2593], ["H", 0.5, 0.8333, 0.2593], ["H", 0.6667, 0.6667, 0.2593], ["H", 0.6667, 0.1667, 0.2593], ["H", 0.8333, 0.5, 0.2593], ["H", 0.0, 0.8333, 0.2593], ["H", 1.0, 0.3333, 0.2593], ["N", 0.1142, 0.7494, 0.6463], ["Y", 0.6123, 0.6515, 0.6756], ["N", 0.7679, 0.7082, 0.7622], ["O", 0.3267, 0.2565, 0.9187], ["O", 0.4538, 0.3234, 0.6955], ["O", 0.9689, 0.5605, 0.9048], ["N", 0.6154, 0.7531, 0.723], ["O", 0.987, 0.444, 0.6663], ["Y", 0.3089, 0.3562, 0.6693], ["O", 0.3115, 0.3521, 0.801], ["N", 0.7844, 0.118, 0.711], ["O", 0.9605, 0.9498, 0.9599], ["O", 0.1268, 0.5577, 0.8166], ["B", 0.2899, 0.2487, 0.9475], ["Y", 0.9655, 0.095, 0.7477], ["Y", 0.9292, 0.0714, 0.9295], ["O", 0.5694, 0.3574, 0.7677], ["Y", 0.8843, 0.0407, 0.6724], ["B", 0.2964, 0.3134, 0.7719], ["O", 0.7491, 0.9898, 0.7652], ["O", 0.3665, 0.4303, 0.8661], ["Y", 0.867, 0.3568, 0.9305], ["O", 0.4026, 0.1203, 0.8735], ["O", 0.8704, 0.424, 0.7617], ["Y", 0.5879, 0.9518, 0.7349], ["Y", 0.1124, 0.3447, 0.8186], ["B", 0.1688, 0.6512, 0.7935], ["O", 0.3323, 0.1672, 0.9627], ["O", 0.7884, 0.68, 0.6432], ["N", 0.6611, 0.3453, 0.958], ["O", 0.5139, 0.8493, 0.8149], ["B", 0.3728, 0.9835, 0.8756], ["B", 0.4363, 0.7445, 0.7946], ["Y", 0.3762, 0.9553, 0.804], ["O", 0.2051, 0.0118, 0.8023], ["B", 0.1042, 0.3617, 0.7125], ["O", 0.1494, 0.7875, 0.7071], ["N", 0.1391, 0.4879, 0.7201], ["Y", 0.4224, 0.2134, 0.7352], ["O", 0.3701, 0.803, 0.7133], ["B", 0.9893, 0.261, 0.881], ["N", 0.3067, 0.7293, 0.7834], ["Y", 0.6726, 0.2497, 0.7825], ["O", 0.5334, 0.549, 0.903], ["B", 0.7072, 0.4954, 0.835], ["O", 0.5042, 0.0583, 0.7627], ["O", 0.0329, 0.3034, 0.909], ["Y", 0.4851, 0.1646, 0.9268], ["B", 0.7578, 0.0095, 0.8807], ["O", 0.3477, 0.6601, 0.9034], ["Y", 0.3465, 0.2333, 0.8397], ["O", 0.4056, 0.9464, 0.9019], ["Y", 0.1487, 0.9442, 0.6715], ["Y", 0.6565, 0.2223, 0.8558], ["O", 0.0209, 0.0059, 0.6445], ["Y", 0.8124, 0.7594, 0.8664], ["O", 0.5673, 0.4088, 0.833], ["O", 0.1184, 0.1713, 0.8459], ["O", 0.4975, 0.0163, 0.9593], ["N", 0.9007, 0.2093, 0.6445], ["B", 0.9813, 0.0689, 0.8518], ["Y", 0.284, 0.4354, 0.9127], ["O", 0.0847, 0.24, 0.7039], ["O", 0.9895, 0.2015, 0.7867], ["Y", 0.9856, 0.7106, 0.9366], ["B", 0.7571, 0.22, 0.7105], ["O", 0.1931, 0.8152, 0.9583], ["B", 0.4926, 0.5442, 0.8745], ["O", 0.3402, 0.8916, 0.8531], ["O", 0.507, 0.1593, 0.8191], ["N", 0.1589, 0.4096, 0.6426], ["O", 0.4902, 0.6729, 0.7815], ["Y", 0.3766, 0.8102, 0.9394], ["B", 0.163, 0.0465, 0.7772], ["N", 0.7657, 0.6203, 0.9608], ["O", 0.8674, 0.7824, 0.9101], ["Y", 0.4846, 0.807, 0.8693], ["O", 0.9758, 0.9328, 0.7036], ["B", 0.9575, 0.5429, 0.7711], ["N", 0.2247, 0.3257, 0.9575], ["N", 0.6596, 0.8616, 0.6493], ["N", 0.8968, 0.9439, 0.8356], ["O", 0.6858, 0.3547, 0.6438], ["Y", 0.5705, 0.5292, 0.7891], ["B", 0.0114, 0.349, 0.6508], ["Y", 0.8734, 0.5545, 0.6581], ["O", 0.0132, 0.3575, 0.8604], ["O", 0.3676, 0.419, 0.7523], ["N", 0.7966, 0.5722, 0.7031], ["O", 0.3233, 0.1584, 0.6458], ["B", 0.7455, 0.4405, 0.7101], ["O", 0.3849, 0.5707, 0.6879], ["B", 0.7089, 0.482, 0.9578], ["O", 0.6712, 0.0203, 0.86], ["Y", 0.763, 0.0168, 0.8112], ["Y", 0.3691, 0.6063, 0.7363], ["N", 0.0514, 0.6703, 0.7803], ["Y", 0.0211, 0.5781, 0.8602], ["Y", 0.9604, 0.8066, 0.8064], ["O", 0.7576, 0.6204, 0.8206], ["O", 0.7925, 0.4576, 0.8493], ["N", 0.4989, 0.7171, 0.9667], ["Y", 0.9605, 0.7681, 0.7313], ["O", 0.5688, 0.6612, 0.8577], ["N", 0.2251, 0.173, 0.7614], ["Y", 0.2062, 0.6199, 0.6777], ["O", 0.4841, 0.4947, 0.6427], ["O", 0.9994, 0.7528, 0.8489], ["B", 0.6921, 0.7358, 0.7437], ["O", 0.6832, 0.2439, 0.9027], ["Y", 0.5125, 0.1886, 0.6698], ["B", 0.2979, 0.8778, 0.7095], ["O", 0.7741, 0.2139, 0.8176], ["N", 0.6946, 0.2994, 0.7115], ["O", 0.8539, 0.1748, 0.9575], ["N", 0.3569, 0.0226, 0.7033], ["N", 0.5131, 0.9944, 0.646], ["O", 0.0354, 0.941, 0.7657], ["N", 0.9162, 0.107, 0.8762], ["B", 0.5835, 0.9279, 0.6497], ["O", 0.9801, 0.5234, 0.9616], ["Y", 0.6625, 0.7252, 0.9321], ["N", 0.7028, 0.9107, 0.903]]}, "definitions": "The barrier for holes is the channel's valence edge less the insulator's, and that for electrons is the insulator's conduction edge less the channel's. By our own rule, the glass's valence edge passes over one filled level for every 20 anions, which in oxides usually puts it 0.2 to 0.7 eV under the highest, and with nitrogen can put it further. Its conduction edge passes over up to as many empty levels that are spread over fewer than ten atoms.", "run_times": ["r²SCAN and HSE06 on the channel's crystal (4 atoms): 11 s on 16 vCPUs (Intel Xeon).", "melt, quench and vibrations of the glass with PET-MAD, 6 runs (115 atoms): 1,959 to 2,576 s each on 4 vCPUs (AMD EPYC).", "r²SCAN relaxation of the glass in the DFT code, 6 runs (115 atoms): 217 to 849 s each on 16 vCPUs (Intel Xeon).", "levels of the glass in the DFT code, once with HSE06 and twice with dielectric-dependent PBE0, 6 runs (115 atoms): 375 to 1,295 s each on 16 vCPUs (Intel Xeon).", "melt and quench of the insulator on the channel with PET-MAD, 10 runs (291 atoms): 919 to 2,145 s each on 16 vCPUs (AMD EPYC).", "r²SCAN relaxation of the stack in the DFT code, 10 runs (381 atoms): 495 to 1,134 s each on 16 vCPUs (Intel Xeon)."]}